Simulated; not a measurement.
{"formula": "RbAlF4", "space_group": "Pmmn", "property": "phonon spectrum", "method": {"name": "harmonic phonons by finite displacements in r²SCAN", "program": "The DFT code for the forces and phonopy 4.13 for the interpolation, with our own scripts for the force constants and sums", "known_error": "In our tests of r²SCAN on insulators without moments, the highest optical frequency at Γ, without any longitudinal shift, was typically 1.3% from the measured one (91 crystals) and the entropy at 298 K 1.2% (62), with nine in ten within about 6 and 4%, but one soft polar mode was 30% too low."}, "notes": ["The force constants are from frozen waves at 8 distinct wavevectors, on a superlattice that is at least 12 Å across.", "The LO–TO splitting is from Born charges and ε∞ found by perturbation theory with r²SCAN.", "The optical frequencies at Γ are without the shift of the longitudinal modes.", "The sums over the modes are given whether or not the crystal survives to each temperature, and leave out anharmonicity and thermal expansion.", "An instability between the calculated wavevectors could be missed, as could a weak one to a uniform strain.", "The Debye temperature is that of a Debye spectrum with the same mean frequency, and can lie far from the usual one, which rests on the sound waves.", "The dispersion's lines are in the reciprocal axes of the conventional cell, and run from Γ up to the wave that doubles the primitive cell. A point with * is interpolated, which is least sure for the lowest branches, and can make a real mode imaginary. At ζ = 0 the longitudinal modes have their shift for that direction.", "Wavevectors q are in the reciprocal axes of the conventional cell.", "The remaining notes are on the crystal's structure and ground state.", "The gap of a halide in r²SCAN is typically 25 to 35% too narrow, by our tests."], "structure": {"origin_choice": 2, "cell": {"a": 7.226, "b": 7.237, "c": 6.257}, "sites": [["Rb", "2a", 0.25, 0.25, 0.4868], ["Rb", "2b", 0.25, 0.75, 0.4623], ["Al", "4c", 0, 0, 0], ["F", "4e", 0.25, 0.0404, 0.032], ["F", "4f", 0.5391, 0.25, -0.0232], ["F", "8g", 0.0239, -0.0125, 0.7205]], "relaxed_in": "r²SCAN", "starting_structure": "a measured one from the Crystallography Open Database"}, "values": {"has_imaginary_modes": false, "highest_frequency_cm-1": 788, "optical_frequencies_at_gamma_cm-1": [30, 48, 57, 59, 64, 73, 86, 88, 90, 90, 94, 100, 103, 104, 122, 123, 130, 130, 130, 145, 146, 204, 206, 218, 223, 230, 231, 233, 235, 245, 246, 247, 248, 248, 267, 276, 281, 303, 309, 328, 333, 348, 350, 350, 352, 357, 358, 359, 403, 442, 457, 458, 460, 524, 528, 538, 567, 574, 576, 576, 579, 582, 599, 603, 640, 671, 677, 678, 686], "highest_longitudinal_frequency_at_gamma_cm-1": 784, "frequencies_at_zone_boundary_cm-1": {"q = (1/2, 0, 0)": [42, 42, 54, 54, 56, 56, 76, 76, 83, 83, 89, 89, 97, 97, 110, 110, 111, 111, 113, 113, 151, 151, 174, 174, 188, 188, 203, 203, 229, 229, 230, 230, 233, 233, 256, 256, 258, 258, 305, 305, 322, 322, 322, 322, 350, 350, 353, 353, 388, 388, 409, 409, 458, 458, 461, 461, 502, 502, 510, 510, 554, 554, 579, 579, 644, 644, 651, 651, 674, 674, 682, 682], "q = (0, 1/2, 0)": [49, 49, 54, 54, 56, 56, 76, 76, 89, 89, 91, 91, 96, 96, 102, 102, 112, 112, 112, 112, 149, 149, 178, 178, 187, 187, 202, 202, 228, 228, 229, 229, 233, 233, 257, 257, 258, 258, 305, 305, 319, 319, 323, 323, 351, 351, 354, 354, 389, 389, 410, 410, 455, 455, 462, 462, 504, 504, 511, 511, 551, 551, 570, 570, 645, 645, 658, 658, 674, 674, 682, 682], "q = (0, 0, 1/2)": [54, 57, 58, 59, 59, 62, 65, 65, 66, 67, 74, 92, 102, 106, 112, 113, 113, 116, 119, 123, 126, 130, 166, 167, 202, 205, 208, 214, 233, 233, 236, 236, 243, 245, 245, 247, 248, 267, 276, 282, 302, 309, 329, 333, 349, 349, 352, 362, 364, 364, 365, 415, 425, 430, 433, 442, 524, 526, 528, 567, 569, 572, 574, 576, 582, 596, 600, 638, 691, 698, 699, 788], "q = (1/2, 0, 1/2)": [56, 56, 64, 64, 71, 71, 76, 76, 80, 80, 98, 98, 100, 100, 107, 107, 114, 114, 123, 123, 145, 145, 182, 182, 186, 186, 201, 201, 210, 210, 229, 229, 236, 236, 252, 252, 266, 266, 310, 310, 321, 321, 322, 322, 355, 355, 356, 356, 399, 399, 409, 409, 432, 432, 454, 454, 464, 464, 497, 497, 550, 550, 579, 579, 631, 631, 643, 643, 695, 695, 730, 730], "q = (0, 1/2, 1/2)": [58, 58, 64, 64, 73, 73, 78, 78, 80, 80, 98, 98, 103, 103, 107, 107, 114, 114, 121, 121, 143, 143, 183, 183, 185, 185, 198, 198, 214, 214, 229, 229, 235, 235, 251, 251, 267, 267, 308, 308, 319, 319, 323, 323, 355, 355, 357, 357, 400, 400, 409, 409, 429, 429, 454, 454, 466, 466, 500, 500, 548, 548, 570, 570, 638, 638, 644, 644, 695, 695, 731, 731], "q = (1/2, 1/2, 0)": [59, 59, 66, 66, 68, 68, 72, 72, 83, 83, 84, 84, 99, 99, 101, 101, 134, 134, 135, 135, 150, 150, 152, 152, 193, 193, 193, 193, 227, 227, 230, 230, 250, 250, 250, 250, 281, 281, 282, 282, 321, 321, 322, 322, 376, 376, 378, 378, 414, 414, 418, 418, 451, 451, 452, 452, 496, 496, 496, 496, 527, 527, 528, 528, 671, 671, 671, 671, 678, 678, 678, 678], "q = (1/2, 1/2, 1/2)": [63, 63, 69, 69, 80, 80, 80, 80, 84, 84, 86, 86, 105, 105, 106, 106, 136, 136, 137, 137, 149, 149, 153, 153, 186, 186, 188, 188, 217, 217, 217, 217, 262, 262, 264, 264, 281, 281, 282, 282, 321, 321, 322, 322, 384, 384, 385, 385, 415, 415, 419, 419, 445, 445, 447, 447, 458, 458, 458, 458, 526, 526, 528, 528, 663, 663, 664, 664, 710, 710, 710, 710]}, "dispersion_cm-1": {"(ζ, 0, 0)": {"ζ = 0": [0, 0, 0, 30, 48, 57, 59, 64, 73, 86, 88, 90, 94, 100, 102, 104, 106, 122, 123, 130, 130, 130, 146, 147, 206, 206, 218, 223, 230, 231, 233, 235, 246, 247, 248, 249, 249, 267, 276, 281, 303, 309, 333, 348, 349, 350, 352, 355, 357, 358, 403, 424, 441, 457, 458, 460, 524, 528, 538, 567, 576, 576, 579, 582, 599, 603, 640, 654, 671, 678, 679, 686], "ζ = 1/4*": [29, 34, 34, 50, 56, 61, 62, 69, 78, 82, 88, 92, 94, 95, 99, 106, 116, 119, 119, 125, 134, 146, 153, 165, 192, 203, 204, 211, 220, 232, 234, 238, 239, 240, 251, 252, 265, 266, 280, 292, 312, 330, 331, 335, 344, 350, 352, 354, 357, 373, 399, 435, 449, 457, 459, 463, 500, 526, 536, 537, 538, 571, 577, 581, 625, 630, 645, 656, 672, 677, 680, 685], "ζ = 1/2": [42, 42, 54, 54, 56, 56, 76, 76, 83, 83, 89, 89, 97, 97, 110, 110, 111, 111, 113, 113, 151, 151, 174, 174, 188, 188, 203, 203, 229, 229, 230, 230, 233, 233, 256, 256, 258, 258, 305, 305, 322, 322, 322, 322, 350, 350, 353, 353, 388, 388, 409, 409, 458, 458, 461, 461, 502, 502, 510, 510, 554, 554, 579, 579, 644, 644, 651, 651, 674, 674, 682, 682]}, "(0, ζ, 0)": {"ζ = 0": [0, 0, 0, 30, 48, 57, 59, 64, 73, 86, 88, 90, 94, 100, 103, 103, 107, 122, 123, 130, 130, 130, 145, 147, 204, 209, 218, 223, 230, 231, 233, 235, 245, 247, 248, 249, 250, 267, 276, 281, 303, 309, 328, 348, 349, 350, 352, 357, 358, 359, 403, 423, 441, 457, 458, 460, 525, 528, 538, 567, 574, 576, 576, 579, 599, 603, 640, 663, 671, 677, 679, 686], "ζ = 1/4*": [29, 34, 41, 55, 55, 60, 60, 72, 78, 81, 88, 93, 94, 95, 100, 106, 116, 118, 120, 124, 132, 149, 153, 161, 189, 203, 209, 213, 219, 230, 232, 235, 240, 243, 252, 252, 267, 267, 274, 296, 310, 326, 331, 336, 345, 350, 353, 353, 358, 374, 399, 434, 448, 457, 457, 466, 503, 526, 534, 537, 542, 568, 569, 572, 625, 635, 646, 664, 672, 676, 680, 685], "ζ = 1/2": [49, 49, 54, 54, 56, 56, 76, 76, 89, 89, 91, 91, 96, 96, 102, 102, 112, 112, 112, 112, 149, 149, 178, 178, 187, 187, 202, 202, 228, 228, 229, 229, 233, 233, 257, 257, 258, 258, 305, 305, 319, 319, 323, 323, 351, 351, 354, 354, 389, 389, 410, 410, 455, 455, 462, 462, 504, 504, 511, 511, 551, 551, 570, 570, 645, 645, 658, 658, 674, 674, 682, 682]}, "(0, 0, ζ)": {"ζ = 0": [0, 0, 0, 30, 48, 57, 59, 64, 73, 86, 88, 90, 90, 94, 103, 104, 122, 123, 130, 130, 130, 145, 146, 147, 204, 206, 218, 223, 230, 231, 233, 235, 245, 246, 247, 248, 249, 267, 276, 281, 303, 309, 328, 333, 348, 349, 350, 352, 357, 358, 359, 410, 441, 457, 458, 460, 524, 528, 538, 567, 574, 576, 577, 580, 582, 599, 603, 640, 671, 677, 678, 784], "ζ = 1/4*": [33, 33, 45, 54, 58, 60, 64, 64, 68, 77, 83, 83, 90, 97, 108, 111, 117, 117, 126, 128, 130, 139, 156, 157, 203, 205, 214, 219, 232, 233, 233, 236, 245, 246, 246, 247, 248, 271, 274, 278, 302, 309, 329, 333, 349, 350, 351, 357, 359, 361, 362, 413, 440, 443, 443, 446, 524, 528, 532, 567, 573, 574, 576, 576, 582, 597, 601, 639, 682, 688, 689, 786], "ζ = 1/2": [54, 57, 58, 59, 59, 62, 65, 65, 66, 67, 74, 92, 102, 106, 112, 113, 113, 116, 119, 123, 126, 130, 166, 167, 202, 205, 208, 214, 233, 233, 236, 236, 243, 245, 245, 247, 248, 267, 276, 282, 302, 309, 329, 333, 349, 349, 352, 362, 364, 364, 365, 415, 425, 430, 433, 442, 524, 526, 528, 567, 569, 572, 574, 576, 582, 596, 600, 638, 691, 698, 699, 788]}}, "density_of_states": {"bin_width_cm-1": 40, "percent_of_modes": [0, 12, 13, 6, 6, 8, 8, 4, 8, 5, 3, 5, 4, 4, 2, 2, 5, 4, 1, 0]}, "mean_frequency_cm-1": 304, "mean_frequency_by_element_cm-1": {"Rb": 84, "Al": 458, "F": 320}, "debye_temperature_of_the_mean_frequency_K": 582, "widest_gap_cm-1": 0, "zero_point_energy_meV_per_atom": 56.5, "vibrational_free_energy_meV_per_atom": {"50 K": 56, "100 K": 53, "200 K": 40, "298 K": 19, "600 K": -84, "1000 K": -277}, "vibrational_entropy_J_per_K_mol_atoms": {"50 K": 2.7, "100 K": 7.8, "200 K": 17.1, "298 K": 24.5, "600 K": 40.0, "1000 K": 52.3}, "isochoric_heat_capacity_J_per_K_mol_atoms": {"50 K": 4.9, "100 K": 10.1, "200 K": 16.8, "298 K": 20.2, "600 K": 23.5, "1000 K": 24.4}, "isochoric_specific_heat_at_298_K_J_per_g_K": 0.643, "mean_on_site_force_constant_N_per_m": {"Rb": 40, "Al": 390, "F": 148}, "rms_displacement_along_one_axis_at_298_K_Å": {"Rb": 0.128, "Al": 0.075, "F": 0.117}, "rms_displacement_along_one_axis_at_0_K_Å": {"Rb": 0.051, "Al": 0.044, "F": 0.064}, "rms_displacement_by_axis_at_298_K_Å": {"Rb": {"a": 0.115, "b": 0.114, "c": 0.151}, "Al": {"a": 0.072, "b": 0.071, "c": 0.083}, "F": {"a": 0.111, "b": 0.116, "c": 0.124}}}, "ground_state": {"method": "r²SCAN", "program": "dft", "energy_above_hull_meV_per_atom": 0, "magnetic_order": "none"}, "notes_on_the_results": {"notes": ["The zone's boundary is listed only where a wave doubles the cell. The softest mode there has 60% of its kinetic energy on Rb and 40% on F.", "The spectrum has no gap wider than 6 cm⁻¹."]}, "run_times": {"this_property": ["r²SCAN single point, 25 runs (24 atoms, 32 k-points): 27 to 40 s each on 4 vCPUs, summing to 15 min.", "r²SCAN single point, 70 runs (48 atoms, 16 k-points): 11 to 53 s each on 16 vCPUs, summing to 22 min.", "r²SCAN DFPT permittivity and Born charges with their ground state (24 atoms, 36 k-points, further k-points of its own for the field's response): 4 s on one H100 GPU.", "phonopy, phonon spectrum and thermal properties from given force constants (24 atoms): 4 s on 4 vCPUs (AMD EPYC).", "phonopy, phonon density of states from given force constants (24 atoms): 2 s on 4 vCPUs (AMD EPYC).", "phonopy, phonon dispersion from given force constants (24 atoms): 2 s on 4 vCPUs (AMD EPYC).", "Together these used 6.9 vCPU-hours and 4 s of an H100."]}}